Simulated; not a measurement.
{"formula": "Ti5Co6Pd", "space_group": "Cmmm", "property": "Bader charges", "method": {"name": "r²SCAN, with Bader's analysis of the density", "program": "our DFT code", "known_error": "In our tests on over 100 crystals, our DFT code's and VASP's mean charges of an element differed by 0.01 e in the median, and by about 0.3 e at most, in perchlorates, where our DFT code's match a calculation with all the electrons."}, "notes": ["Sites are numbered by element in the order of the structure's list, and are given only where an element's atoms differ by 0.05 e or more.", "A Bader charge is not an oxidation state: in a salt it's usually smaller, and in an alloy it also counts how the atoms share the space.", "Our own script averages the atoms' charges, and gives any maximum of the density on a bond between two like atoms of a non-metal or metalloid to those atoms.", "Electrons between the atoms, as in an electride, count as an atom's unless the density has a maximum there.", "The remaining notes are on the crystal's structure and ground state.", "r²SCAN puts the magnetic metals Cr, Fe and Co too low in energy beside many of their compounds, so one that has been made can seem unstable, most of all where that element is among its competing phases.", "r²SCAN can give a metal moments that are too large, or that the real one lacks, and can choose the wrong order."], "structure": {"cell": {"a": 4.222, "b": 12.654, "c": 5.893}, "sites": [["Ti", "2a", 0, 0, 0], ["Ti", "4i", 0, 0.3325, 0], ["Ti", "4j", 0, 0.3419, 0.5], ["Co", "4l", 0, 0.5, 0.2305], ["Co", "8n", 0, 0.1724, 0.2476], ["Pd", "2d", 0, 0, 0.5]], "relaxed_in": "r²SCAN", "starting_structure": "a calculated one from the Alexandria database"}, "values": {"mean_charges_e": {"Ti": 1.33, "Co": -0.97, "Pd": -0.88}, "charges_of_unlike_sites_e": {"Ti1": 1.36, "Ti2": 1.31, "Ti3": 1.35, "Co1": -0.86, "Co2": -1.02}, "mean_basin_volumes_Å3": {"Ti": 9.7, "Co": 15.3, "Pd": 17.5}}, "ground_state": {"method": "r²SCAN", "program": "our DFT code", "energy_above_hull_meV_per_atom": 54, "magnetic_order": "antiferromagnetic"}, "run_times": {"this_property": ["Our DFT code, r²SCAN single point with Bader charges (12 atoms, 576 k-points, spin-polarised): 87 s on 16 vCPUs (AMD EPYC)."]}}